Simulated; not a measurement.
{"material": "amorphous La₀.₉Hf₀.₁O₁.₁₃N₀.₂₈ on 4H-SiC", "family": "amorphous insulators on GaN and silicon carbide", "design": {"channel": "4H-SiC", "host": "La", "guest": "Hf", "share": 0.1, "nitrogen": 0.2}, "what": "one periodic stack of amorphous La₀.₉Hf₀.₁O₁.₁₃N₀.₂₈ and 4H-SiC(0001), with two interfaces", "formula": "Hf4La33C120H24N13O50Si120", "method": "Quenched from the melt with the learned potential PET-MAD, and partly relaxed in r²SCAN with the channel's inner planes held. The barriers use this stack's line-up, HSE06 edges for the channel, and dielectric-dependent PBE0 edges for the vibrating glass. The channel is two mirrored halves, whose backs are capped with hydrogen and face each other across a gap.", "check_against_measurements": {"summary": "Barriers for holes were compared with 18 photoemission values from three groups, mostly of simple oxides on GaN. A change of insulator within one group's values was 0.63 eV off, against 1.03 eV for predicting no change, but among the metal oxides alone it was hardly better than predicting no change. Barriers for electrons failed the same check (1.6 eV off, no better than no change), and oxynitrides, the interface's own dipole and the other properties are unchecked.", "properties": {"barrier for holes": {"bar": "missed, with an error in a change of 0.63 eV, where 0.5 was allowed and predicting no change gives 1.03", "least_change_taken_as_resolved": "0.65 eV"}}, "failed": {"barrier for electrons": "an error in a change of 1.63 eV, against a bar of 0.50 and 1.60 for predicting no change"}}, "known_limit": "Against 12 measured cases on GaN and SiC, ten of this method's conduction edges were within about 0.8 eV, as often high as low. MgO's was about 3 eV too low, and that of an oxide of Al and Ti 1.5 eV too high. So a change in the barrier for electrons between insulators was no better than predicting none.", "caveats": ["By our own rule, a cell is partly crystallised if its cations' strongest Bragg peak is over half a perfect crystal's. Glassy ones have 0.15 to 0.4 of it, and some lie between.", "The hybrid's gaps of these glasses can miss those of real films by about 2 eV either way. Silica's is 9.9 eV against a measured 8.9 (Afanas'ev and Stesmans, 2000), and MgO's barriers on GaN are 2.3 eV for holes and 0.1 for electrons, against a measured 1.2 and 2.8 (Supardan and colleagues, 2019)."], "quench_ps": 13.8, "partly_crystallised": false, "strongest_bragg_peak_of_the_cations": 0.373, "barriers_ev": {"electrons": 0.674, "holes": -0.223}, "r2scan_gap_at_one_k_point_ev": 0.28, "largest_force_left_ev_angstrom": 0.193, "structure_from_learned_potential": {"lattice_angstrom": [[9.228, 5.328, 0.0], [-9.228, 5.328, 0.0], [0.0, 0.0, 48.48]], "sites_fractional": [["Si", 0.0004, 0.4951, 0.5663], ["Si", 0.1661, 0.8303, 0.5668], ["Si", 0.0, 0.0009, 0.5676], ["Si", 0.1654, 0.332, 0.5656], ["Si", 0.3329, 0.6632, 0.5672], ["Si", 0.3356, 0.172, 0.5657], ["Si", 0.5059, 0.5052, 0.5646], ["Si", 0.6649, 0.836, 0.5666], ["Si", 0.4981, 0.0026, 0.5649], ["Si", 0.6676, 0.3341, 0.5605], ["Si", 0.8362, 0.6659, 0.5662], ["Si", 0.8276, 0.1655, 0.5649], ["C", 0.1664, 0.6643, 0.5533], ["C", 0.3303, 0.001, 0.5529], ["C", 0.1666, 0.1664, 0.5529], ["C", 0.3344, 0.499, 0.5527], ["C", 0.4977, 0.8333, 0.553], ["C", 0.5006, 0.336, 0.5515], ["C", 0.6713, 0.6712, 0.5526], ["C", 0.833, 0.0003, 0.5532], ["C", 0.6642, 0.1656, 0.5507], ["C", 0.8366, 0.501, 0.5522], ["C", 0.001, 0.8337, 0.5535], ["C", 0.9985, 0.3306, 0.5523], ["Si", 0.1668, 0.6663, 0.514], ["Si", 0.332, 0.9997, 0.5137], ["Si", 0.1663, 0.1662, 0.5138], ["Si", 0.3333, 0.5001, 0.5137], ["Si", 0.4993, 0.833, 0.5139], ["Si", 0.4997, 0.3335, 0.5127], ["Si", 0.6678, 0.6682, 0.5136], ["Si", 0.8335, 0.9998, 0.5139], ["Si", 0.6663, 0.1662, 0.5124], ["Si", 0.8343, 0.5005, 0.5131], ["Si", 0.0002, 0.8337, 0.5141], ["Si", 1.0, 0.3329, 0.5135], ["C", 0.1667, 0.5, 0.5005], ["C", 0.3333, 0.8333, 0.5005], ["C", 0.1667, 1.0, 0.5005], ["C", 0.3333, 0.3333, 0.5005], ["C", 0.5, 0.6667, 0.5005], ["C", 0.5, 0.1667, 0.5005], ["C", 0.6667, 0.5, 0.5005], ["C", 0.8333, 0.8333, 0.5005], ["C", 0.6667, 1.0, 0.5005], ["C", 0.8333, 0.3333, 0.5005], ["C", 0.0, 0.6667, 0.5005], ["C", 0.0, 0.1667, 0.5005], ["Si", 0.1667, 0.5, 0.4614], ["Si", 0.3333, 0.8333, 0.4614], ["Si", 0.1667, 1.0, 0.4614], ["Si", 0.3333, 0.3333, 0.4614], ["Si", 0.5, 0.6667, 0.4614], ["Si", 0.5, 0.1667, 0.4614], ["Si", 0.6667, 0.5, 0.4614], ["Si", 0.8333, 0.8333, 0.4614], ["Si", 0.6667, 1.0, 0.4614], ["Si", 0.8333, 0.3333, 0.4614], ["Si", 0.0, 0.6667, 0.4614], ["Si", 0.0, 0.1667, 0.4614], ["C", 0.1667, 0.6667, 0.4484], ["C", 0.3333, 0.0, 0.4484], ["C", 0.1667, 0.1667, 0.4484], ["C", 0.3333, 0.5, 0.4484], ["C", 0.5, 0.8333, 0.4484], ["C", 0.5, 0.3333, 0.4484], ["C", 0.6667, 0.6667, 0.4484], ["C", 0.8333, 0.0, 0.4484], ["C", 0.6667, 0.1667, 0.4484], ["C", 0.8333, 0.5, 0.4484], ["C", 0.0, 0.8333, 0.4484], ["C", 0.0, 0.3333, 0.4484], ["Si", 0.1667, 0.6667, 0.4094], ["Si", 0.3333, 0.0, 0.4094], ["Si", 0.1667, 0.1667, 0.4094], ["Si", 0.3333, 0.5, 0.4094], ["Si", 0.5, 0.8333, 0.4094], ["Si", 0.5, 0.3333, 0.4094], ["Si", 0.6667, 0.6667, 0.4094], ["Si", 0.8333, 0.0, 0.4094], ["Si", 0.6667, 0.1667, 0.4094], ["Si", 0.8333, 0.5, 0.4094], ["Si", 0.0, 0.8333, 0.4094], ["Si", 0.0, 0.3333, 0.4094], ["C", 1.0, 0.5, 0.3966], ["C", 0.1667, 0.8333, 0.3966], ["C", 0.0, 0.0, 0.3966], ["C", 0.1667, 0.3333, 0.3966], ["C", 0.3333, 0.6667, 0.3966], ["C", 0.3333, 0.1667, 0.3966], ["C", 0.5, 0.5, 0.3966], ["C", 0.6667, 0.8333, 0.3966], ["C", 0.5, 1.0, 0.3966], ["C", 0.6667, 0.3333, 0.3966], ["C", 0.8333, 0.6667, 0.3966], ["C", 0.8333, 0.1667, 0.3966], ["Si", 1.0, 0.5, 0.3575], ["Si", 0.1667, 0.8333, 0.3575], ["Si", 0.0, 0.0, 0.3575], ["Si", 0.1667, 0.3333, 0.3575], ["Si", 0.3333, 0.6667, 0.3575], ["Si", 0.3333, 0.1667, 0.3575], ["Si", 0.5, 0.5, 0.3575], ["Si", 0.6667, 0.8333, 0.3575], ["Si", 0.5, 1.0, 0.3575], ["Si", 0.6667, 0.3333, 0.3575], ["Si", 0.8333, 0.6667, 0.3575], ["Si", 0.8333, 0.1667, 0.3575], ["C", 0.1667, 0.6667, 0.3445], ["C", 0.3333, 0.0, 0.3445], ["C", 0.1667, 0.1667, 0.3445], ["C", 0.3333, 0.5, 0.3445], ["C", 0.5, 0.8333, 0.3445], ["C", 0.5, 0.3333, 0.3445], ["C", 0.6667, 0.6667, 0.3445], ["C", 0.8333, 0.0, 0.3445], ["C", 0.6667, 0.1667, 0.3445], ["C", 0.8333, 0.5, 0.3445], ["C", 0.0, 0.8333, 0.3445], ["C", 0.0, 0.3333, 0.3445], ["H", 0.1667, 0.6667, 0.3224], ["H", 0.3333, 0.0, 0.3224], ["H", 0.1667, 0.1667, 0.3224], ["H", 0.3333, 0.5, 0.3224], ["H", 0.5, 0.8333, 0.3224], ["H", 0.5, 0.3333, 0.3224], ["H", 0.6667, 0.6667, 0.3224], ["H", 0.8333, 0.0, 0.3224], ["H", 0.6667, 0.1667, 0.3224], ["H", 0.8333, 0.5, 0.3224], ["H", 0.0, 0.8333, 0.3224], ["H", 0.0, 0.3333, 0.3224], ["Si", 0.9998, 0.5008, 0.996], ["Si", 0.1663, 0.8355, 0.9973], ["Si", 0.0035, 0.0015, 0.9977], ["Si", 0.1678, 0.3313, 0.9985], ["Si", 0.334, 0.6693, 0.9992], ["Si", 0.3362, 0.1714, 0.9985], ["Si", 0.4973, 0.5032, 0.0056], ["Si", 0.6644, 0.8333, 0.0027], ["Si", 0.5012, 0.0021, 0.0009], ["Si", 0.6682, 0.3482, 0.9989], ["Si", 0.829, 0.6721, 0.0017], ["Si", 0.8325, 0.1683, 0.9983], ["C", 0.1667, 0.6684, 0.0114], ["C", 0.3335, 0.0023, 0.0121], ["C", 0.1686, 0.1674, 0.0126], ["C", 0.3292, 0.5022, 0.0134], ["C", 0.4982, 0.8346, 0.0138], ["C", 0.4996, 0.3359, 0.0138], ["C", 0.664, 0.6691, 0.0156], ["C", 0.8347, 0.0021, 0.0123], ["C", 0.667, 0.1742, 0.0117], ["C", 0.8356, 0.5058, 0.0126], ["C", 0.0014, 0.8356, 0.0126], ["C", 0.0002, 0.3338, 0.0115], ["Si", 0.1661, 0.6668, 0.0508], ["Si", 0.3325, 0.0, 0.0513], ["Si", 0.1666, 0.1664, 0.0513], ["Si", 0.332, 0.5001, 0.0523], ["Si", 0.4995, 0.8334, 0.0524], ["Si", 0.4999, 0.3333, 0.0524], ["Si", 0.6664, 0.6671, 0.0536], ["Si", 0.8338, 0.0004, 0.0515], ["Si", 0.6672, 0.1688, 0.0513], ["Si", 0.8345, 0.5008, 0.0514], ["Si", 0.0012, 0.8341, 0.0514], ["Si", 0.0001, 0.3334, 0.0508], ["C", 0.1667, 0.5, 0.0648], ["C", 0.3333, 0.8333, 0.0648], ["C", 0.1667, 1.0, 0.0648], ["C", 0.3333, 0.3333, 0.0648], ["C", 0.5, 0.6667, 0.0648], ["C", 0.5, 0.1667, 0.0648], ["C", 0.6667, 0.5, 0.0648], ["C", 0.8333, 0.8333, 0.0648], ["C", 0.6667, 1.0, 0.0648], ["C", 0.8333, 0.3333, 0.0648], ["C", 0.0, 0.6667, 0.0648], ["C", 0.0, 0.1667, 0.0648], ["Si", 0.1667, 0.5, 0.1039], ["Si", 0.3333, 0.8333, 0.1039], ["Si", 0.1667, 1.0, 0.1039], ["Si", 0.3333, 0.3333, 0.1039], ["Si", 0.5, 0.6667, 0.1039], ["Si", 0.5, 0.1667, 0.1039], ["Si", 0.6667, 0.5, 0.1039], ["Si", 0.8333, 0.8333, 0.1039], ["Si", 0.6667, 1.0, 0.1039], ["Si", 0.8333, 0.3333, 0.1039], ["Si", 0.0, 0.6667, 0.1039], ["Si", 0.0, 0.1667, 0.1039], ["C", 0.1667, 0.6667, 0.1169], ["C", 0.3333, 0.0, 0.1169], ["C", 0.1667, 0.1667, 0.1169], ["C", 0.3333, 0.5, 0.1169], ["C", 0.5, 0.8333, 0.1169], ["C", 0.5, 0.3333, 0.1169], ["C", 0.6667, 0.6667, 0.1169], ["C", 0.8333, 0.0, 0.1169], ["C", 0.6667, 0.1667, 0.1169], ["C", 0.8333, 0.5, 0.1169], ["C", 0.0, 0.8333, 0.1169], ["C", 0.0, 0.3333, 0.1169], ["Si", 0.1667, 0.6667, 0.1558], ["Si", 0.3333, 0.0, 0.1558], ["Si", 0.1667, 0.1667, 0.1558], ["Si", 0.3333, 0.5, 0.1558], ["Si", 0.5, 0.8333, 0.1558], ["Si", 0.5, 0.3333, 0.1558], ["Si", 0.6667, 0.6667, 0.1558], ["Si", 0.8333, 0.0, 0.1558], ["Si", 0.6667, 0.1667, 0.1558], ["Si", 0.8333, 0.5, 0.1558], ["Si", 0.0, 0.8333, 0.1558], ["Si", 0.0, 0.3333, 0.1558], ["C", 1.0, 0.5, 0.1687], ["C", 0.1667, 0.8333, 0.1687], ["C", 0.0, 0.0, 0.1687], ["C", 0.1667, 0.3333, 0.1687], ["C", 0.3333, 0.6667, 0.1687], ["C", 0.3333, 0.1667, 0.1687], ["C", 0.5, 0.5, 0.1687], ["C", 0.6667, 0.8333, 0.1687], ["C", 0.5, 1.0, 0.1687], ["C", 0.6667, 0.3333, 0.1687], ["C", 0.8333, 0.6667, 0.1687], ["C", 0.8333, 0.1667, 0.1687], ["Si", 1.0, 0.5, 0.2077], ["Si", 0.1667, 0.8333, 0.2077], ["Si", 0.0, 0.0, 0.2077], ["Si", 0.1667, 0.3333, 0.2077], ["Si", 0.3333, 0.6667, 0.2077], ["Si", 0.3333, 0.1667, 0.2077], ["Si", 0.5, 0.5, 0.2077], ["Si", 0.6667, 0.8333, 0.2077], ["Si", 0.5, 1.0, 0.2077], ["Si", 0.6667, 0.3333, 0.2077], ["Si", 0.8333, 0.6667, 0.2077], ["Si", 0.8333, 0.1667, 0.2077], ["C", 0.1667, 0.6667, 0.2208], ["C", 0.3333, 0.0, 0.2208], ["C", 0.1667, 0.1667, 0.2208], ["C", 0.3333, 0.5, 0.2208], ["C", 0.5, 0.8333, 0.2208], ["C", 0.5, 0.3333, 0.2208], ["C", 0.6667, 0.6667, 0.2208], ["C", 0.8333, 0.0, 0.2208], ["C", 0.6667, 0.1667, 0.2208], ["C", 0.8333, 0.5, 0.2208], ["C", 0.0, 0.8333, 0.2208], ["C", 0.0, 0.3333, 0.2208], ["H", 0.1667, 0.6667, 0.2428], ["H", 0.3333, 0.0, 0.2428], ["H", 0.1667, 0.1667, 0.2428], ["H", 0.3333, 0.5, 0.2428], ["H", 0.5, 0.8333, 0.2428], ["H", 0.5, 0.3333, 0.2428], ["H", 0.6667, 0.6667, 0.2428], ["H", 0.8333, 0.0, 0.2428], ["H", 0.6667, 0.1667, 0.2428], ["H", 0.8333, 0.5, 0.2428], ["H", 0.0, 0.8333, 0.2428], ["H", 0.0, 0.3333, 0.2428], ["O", 0.8408, 0.6529, 0.5999], ["N", 0.1717, 0.8399, 0.9616], ["O", 0.3341, 0.6531, 0.6006], ["La", 0.5492, 0.5409, 0.768], ["La", 0.7919, 0.9388, 0.94], ["O", 0.6128, 0.6674, 0.8503], ["O", 0.8709, 0.6001, 0.8405], ["O", 0.4763, 0.6553, 0.6538], ["O", 0.3495, 0.677, 0.9652], ["N", 0.0729, 0.4326, 0.8839], ["N", 0.7234, 0.6832, 0.9156], ["O", 0.4025, 0.0241, 0.9177], ["O", 0.1931, 0.3382, 0.9657], ["La", 0.0022, 0.8753, 0.7654], ["La", 0.0094, 0.6248, 0.6353], ["N", 0.9962, 0.499, 0.9614], ["O", 0.1789, 0.7124, 0.7198], ["O", 0.1192, 0.4182, 0.7045], ["La", 0.9653, 0.9908, 0.6835], ["La", 0.604, 0.2614, 0.6236], ["O", 0.112, 0.0209, 0.7213], ["La", 0.58, 0.4313, 0.698], ["La", 0.9582, 0.233, 0.6315], ["O", 0.8031, 0.1662, 0.598], ["O", 0.5149, 0.7322, 0.779], ["La", 0.9399, 0.6602, 0.9381], ["N", 0.8215, 0.3316, 0.7984], ["O", 0.8049, 0.0436, 0.6636], ["La", 0.8369, 0.7927, 0.8769], ["La", 0.3183, 0.6339, 0.6929], ["La", 0.1818, 0.0655, 0.9312], ["Hf", 0.8441, 0.5446, 0.8013], ["La", 0.9009, 0.178, 0.878], ["La", 0.9944, 0.5014, 0.7364], ["N", 0.7748, 0.1681, 0.7369], ["N", 0.9588, 0.0592, 0.7842], ["O", 0.9672, 0.0255, 0.9019], ["O", 0.6193, 0.426, 0.8013], ["O", 0.8193, 0.3385, 0.6537], ["O", 0.6653, 0.0346, 0.7886], ["O", 0.7894, 0.7055, 0.7872], ["La", 0.3103, 0.9594, 0.7065], ["O", 0.7935, 0.6797, 0.9695], ["O", 0.1388, 0.1701, 0.657], ["La", 0.5666, 0.2265, 0.7622], ["O", 0.9932, 0.4813, 0.5998], ["O", 0.4115, 0.9731, 0.7522], ["La", 0.5736, 0.4182, 0.8488], ["O", 0.0791, 0.3702, 0.7617], ["Hf", 0.3378, 0.8437, 0.9415], ["La", 0.2002, 0.0178, 0.6299], ["O", 0.1613, 0.3307, 0.5993], ["O", 0.5851, 0.4549, 0.6501], ["N", 0.3357, 0.3484, 0.8418], ["La", 0.1923, 0.2881, 0.7325], ["O", 0.2255, 0.7267, 0.6577], ["La", 0.3467, 0.5421, 0.8662], ["O", 0.525, 0.5115, 0.5981], ["O", 0.3578, 0.2914, 0.7667], ["La", 0.3119, 0.8506, 0.7991], ["O", 0.5011, 0.0221, 0.598], ["O", 0.4288, 0.4978, 0.7198], ["O", 0.0321, 0.7799, 0.8962], ["O", 0.6615, 0.375, 0.9656], ["O", 0.5059, 0.9879, 0.9672], ["O", 0.9568, 0.8134, 0.656], ["La", 0.5872, 0.9127, 0.7452], ["O", 0.371, 0.4585, 0.9105], ["O", 0.2938, 0.7193, 0.9085], ["O", 0.6144, 0.2241, 0.8595], ["La", 0.7147, 0.7127, 0.6308], ["N", 0.0073, 0.0004, 0.963], ["La", 0.6823, 0.1454, 0.6868], ["La", 0.4472, 0.8506, 0.632], ["O", 0.1665, 0.8244, 0.6009], ["O", 0.6568, 0.8357, 0.6002], ["La", 0.3551, 0.4365, 0.6302], ["La", 0.1594, 0.4687, 0.9312], ["La", 0.2308, 0.1808, 0.8069], ["O", 0.498, 0.8956, 0.7007], ["O", 0.4651, 0.1042, 0.8081], ["La", 0.4962, 0.9619, 0.8759], ["O", 0.0212, 0.6508, 0.777], ["N", 0.721, 0.033, 0.8448], ["O", 0.0065, 0.0068, 0.6012], ["O", 0.8147, 0.1534, 0.965], ["Hf", 0.6664, 0.1649, 0.8228], ["La", 0.7052, 0.8586, 0.8127], ["La", 0.5405, 0.5153, 0.9426], ["O", 0.1583, 0.9386, 0.8008], ["Hf", 0.8833, 0.1999, 0.7743], ["O", 0.5034, 0.2063, 0.7133], ["La", 0.0939, 0.6484, 0.8668], ["La", 0.6425, 0.1837, 0.9373], ["N", 0.3226, 0.7666, 0.8441], ["O", 0.357, 0.1872, 0.9654], ["N", 0.7002, 0.0507, 0.9078], ["O", 0.3535, 0.1952, 0.5995], ["O", 0.7133, 0.4811, 0.7391], ["N", 0.4613, 0.0843, 0.6546]]}, "structure_after_r2scan": {"lattice_angstrom": [[9.228, 5.328, 0.0], [-9.228, 5.328, 0.0], [0.0, 0.0, 48.48]], "sites_fractional": [["Si", 0.9989, 0.494, 0.5656], ["Si", 0.1626, 0.8276, 0.5662], ["Si", 0.0001, 0.0005, 0.5677], ["Si", 0.1666, 0.3326, 0.5664], ["Si", 0.3303, 0.6647, 0.5665], ["Si", 0.3337, 0.1678, 0.5661], ["Si", 0.5038, 0.5057, 0.5648], ["Si", 0.6643, 0.8341, 0.5665], ["Si", 0.4947, 0.9975, 0.565], ["Si", 0.667, 0.3345, 0.5567], ["Si", 0.8342, 0.6657, 0.566], ["Si", 0.8287, 0.1654, 0.5648], ["C", 0.1637, 0.6633, 0.5526], ["C", 0.329, 0.9986, 0.5529], ["C", 0.1671, 0.1664, 0.5532], ["C", 0.3332, 0.4993, 0.5528], ["C", 0.4979, 0.8325, 0.5526], ["C", 0.4989, 0.3345, 0.552], ["C", 0.6696, 0.6697, 0.5524], ["C", 0.8326, 0.9997, 0.5533], ["C", 0.6626, 0.1647, 0.5512], ["C", 0.8351, 0.5006, 0.5517], ["C", 0.9991, 0.8331, 0.5533], ["C", 0.9991, 0.3299, 0.5523], ["Si", 0.1664, 0.666, 0.5138], ["Si", 0.3314, 0.9989, 0.5138], ["Si", 0.1662, 0.166, 0.5141], ["Si", 0.333, 0.5002, 0.5139], ["Si", 0.4992, 0.8326, 0.5138], ["Si", 0.4988, 0.3333, 0.5125], ["Si", 0.6675, 0.6683, 0.5137], ["Si", 0.8339, 0.9997, 0.5141], ["Si", 0.6659, 0.1656, 0.5122], ["Si", 0.8345, 0.501, 0.5125], ["Si", 0.9997, 0.8339, 0.5141], ["Si", 0.0008, 0.3326, 0.5136], ["C", 0.1667, 0.5, 0.5005], ["C", 0.3333, 0.8333, 0.5005], ["C", 0.1667, 1.0, 0.5005], ["C", 0.3333, 0.3333, 0.5005], ["C", 0.5, 0.6667, 0.5005], ["C", 0.5, 0.1667, 0.5005], ["C", 0.6667, 0.5, 0.5005], ["C", 0.8333, 0.8333, 0.5005], ["C", 0.6667, 1.0, 0.5005], ["C", 0.8333, 0.3333, 0.5005], ["C", 0.0, 0.6667, 0.5005], ["C", 0.0, 0.1667, 0.5005], ["Si", 0.1667, 0.5, 0.4614], ["Si", 0.3333, 0.8333, 0.4614], ["Si", 0.1667, 1.0, 0.4614], ["Si", 0.3333, 0.3333, 0.4614], ["Si", 0.5, 0.6667, 0.4614], ["Si", 0.5, 0.1667, 0.4614], ["Si", 0.6667, 0.5, 0.4614], ["Si", 0.8333, 0.8333, 0.4614], ["Si", 0.6667, 1.0, 0.4614], ["Si", 0.8333, 0.3333, 0.4614], ["Si", 0.0, 0.6667, 0.4614], ["Si", 0.0, 0.1667, 0.4614], ["C", 0.1667, 0.6667, 0.4484], ["C", 0.3333, 0.0, 0.4484], ["C", 0.1667, 0.1667, 0.4484], ["C", 0.3333, 0.5, 0.4484], ["C", 0.5, 0.8333, 0.4484], ["C", 0.5, 0.3333, 0.4484], ["C", 0.6667, 0.6667, 0.4484], ["C", 0.8333, 0.0, 0.4484], ["C", 0.6667, 0.1667, 0.4484], ["C", 0.8333, 0.5, 0.4484], ["C", 0.0, 0.8333, 0.4484], ["C", 0.0, 0.3333, 0.4484], ["Si", 0.1667, 0.6667, 0.4094], ["Si", 0.3333, 0.0, 0.4094], ["Si", 0.1667, 0.1667, 0.4094], ["Si", 0.3333, 0.5, 0.4094], ["Si", 0.5, 0.8333, 0.4094], ["Si", 0.5, 0.3333, 0.4094], ["Si", 0.6667, 0.6667, 0.4094], ["Si", 0.8333, 0.0, 0.4094], ["Si", 0.6667, 0.1667, 0.4094], ["Si", 0.8333, 0.5, 0.4094], ["Si", 0.0, 0.8333, 0.4094], ["Si", 0.0, 0.3333, 0.4094], ["C", 1.0, 0.5, 0.3966], ["C", 0.1667, 0.8333, 0.3966], ["C", 0.0, 0.0, 0.3966], ["C", 0.1667, 0.3333, 0.3966], ["C", 0.3333, 0.6667, 0.3966], ["C", 0.3333, 0.1667, 0.3966], ["C", 0.5, 0.5, 0.3966], ["C", 0.6667, 0.8333, 0.3966], ["C", 0.5, 1.0, 0.3966], ["C", 0.6667, 0.3333, 0.3966], ["C", 0.8333, 0.6667, 0.3966], ["C", 0.8333, 0.1667, 0.3966], ["Si", 1.0, 0.5, 0.3575], ["Si", 0.1667, 0.8333, 0.3575], ["Si", 0.0, 0.0, 0.3575], ["Si", 0.1667, 0.3333, 0.3575], ["Si", 0.3333, 0.6667, 0.3575], ["Si", 0.3333, 0.1667, 0.3575], ["Si", 0.5, 0.5, 0.3575], ["Si", 0.6667, 0.8333, 0.3575], ["Si", 0.5, 1.0, 0.3575], ["Si", 0.6667, 0.3333, 0.3575], ["Si", 0.8333, 0.6667, 0.3575], ["Si", 0.8333, 0.1667, 0.3575], ["C", 0.1667, 0.6667, 0.3445], ["C", 0.3333, 0.0, 0.3445], ["C", 0.1667, 0.1667, 0.3445], ["C", 0.3333, 0.5, 0.3445], ["C", 0.5, 0.8333, 0.3445], ["C", 0.5, 0.3333, 0.3445], ["C", 0.6667, 0.6667, 0.3445], ["C", 0.8333, 0.0, 0.3445], ["C", 0.6667, 0.1667, 0.3445], ["C", 0.8333, 0.5, 0.3445], ["C", 0.0, 0.8333, 0.3445], ["C", 0.0, 0.3333, 0.3445], ["H", 0.1667, 0.6667, 0.3224], ["H", 0.3333, 0.0, 0.3224], ["H", 0.1667, 0.1667, 0.3224], ["H", 0.3333, 0.5, 0.3224], ["H", 0.5, 0.8333, 0.3224], ["H", 0.5, 0.3333, 0.3224], ["H", 0.6667, 0.6667, 0.3224], ["H", 0.8333, 0.0, 0.3224], ["H", 0.6667, 0.1667, 0.3224], ["H", 0.8333, 0.5, 0.3224], ["H", 0.0, 0.8333, 0.3224], ["H", 0.0, 0.3333, 0.3224], ["Si", 0.0026, 0.4988, 0.9957], ["Si", 0.1664, 0.8338, 0.9966], ["Si", 0.0082, 0.003, 0.9975], ["Si", 0.1692, 0.3304, 0.9988], ["Si", 0.3349, 0.6684, 0.9989], ["Si", 0.3354, 0.1689, 0.9985], ["Si", 0.4963, 0.4993, 0.0091], ["Si", 0.6662, 0.8369, 0.0091], ["Si", 0.5015, 0.0041, 0.0001], ["Si", 0.6713, 0.3435, 0.9983], ["Si", 0.8299, 0.673, 0.0008], ["Si", 0.8321, 0.1675, 0.9977], ["C", 0.1682, 0.6675, 0.0113], ["C", 0.3335, 0.0012, 0.012], ["C", 0.1701, 0.1674, 0.013], ["C", 0.3311, 0.5021, 0.0135], ["C", 0.4987, 0.8358, 0.0137], ["C", 0.5019, 0.3348, 0.0133], ["C", 0.6631, 0.6678, 0.0156], ["C", 0.8365, 0.0021, 0.0123], ["C", 0.668, 0.1725, 0.0118], ["C", 0.8364, 0.506, 0.0118], ["C", 0.0014, 0.8349, 0.0123], ["C", 0.0007, 0.3315, 0.0113], ["Si", 0.1662, 0.6667, 0.0505], ["Si", 0.3322, 0.9999, 0.051], ["Si", 0.1668, 0.1657, 0.0513], ["Si", 0.3313, 0.4999, 0.0528], ["Si", 0.4986, 0.8338, 0.0529], ["Si", 0.4999, 0.3322, 0.0526], ["Si", 0.6667, 0.6666, 0.0544], ["Si", 0.835, 0.0014, 0.0522], ["Si", 0.6676, 0.169, 0.0511], ["Si", 0.8354, 0.5011, 0.0509], ["Si", 0.002, 0.8336, 0.0511], ["Si", 0.9995, 0.3328, 0.0505], ["C", 0.1667, 0.5, 0.0648], ["C", 0.3333, 0.8333, 0.0648], ["C", 0.1667, 1.0, 0.0648], ["C", 0.3333, 0.3333, 0.0648], ["C", 0.5, 0.6667, 0.0648], ["C", 0.5, 0.1667, 0.0648], ["C", 0.6667, 0.5, 0.0648], ["C", 0.8333, 0.8333, 0.0648], ["C", 0.6667, 1.0, 0.0648], ["C", 0.8333, 0.3333, 0.0648], ["C", 0.0, 0.6667, 0.0648], ["C", 0.0, 0.1667, 0.0648], ["Si", 0.1667, 0.5, 0.1039], ["Si", 0.3333, 0.8333, 0.1039], ["Si", 0.1667, 1.0, 0.1039], ["Si", 0.3333, 0.3333, 0.1039], ["Si", 0.5, 0.6667, 0.1039], ["Si", 0.5, 0.1667, 0.1039], ["Si", 0.6667, 0.5, 0.1039], ["Si", 0.8333, 0.8333, 0.1039], ["Si", 0.6667, 1.0, 0.1039], ["Si", 0.8333, 0.3333, 0.1039], ["Si", 0.0, 0.6667, 0.1039], ["Si", 0.0, 0.1667, 0.1039], ["C", 0.1667, 0.6667, 0.1169], ["C", 0.3333, 0.0, 0.1169], ["C", 0.1667, 0.1667, 0.1169], ["C", 0.3333, 0.5, 0.1169], ["C", 0.5, 0.8333, 0.1169], ["C", 0.5, 0.3333, 0.1169], ["C", 0.6667, 0.6667, 0.1169], ["C", 0.8333, 0.0, 0.1169], ["C", 0.6667, 0.1667, 0.1169], ["C", 0.8333, 0.5, 0.1169], ["C", 0.0, 0.8333, 0.1169], ["C", 0.0, 0.3333, 0.1169], ["Si", 0.1667, 0.6667, 0.1558], ["Si", 0.3333, 0.0, 0.1558], ["Si", 0.1667, 0.1667, 0.1558], ["Si", 0.3333, 0.5, 0.1558], ["Si", 0.5, 0.8333, 0.1558], ["Si", 0.5, 0.3333, 0.1558], ["Si", 0.6667, 0.6667, 0.1558], ["Si", 0.8333, 0.0, 0.1558], ["Si", 0.6667, 0.1667, 0.1558], ["Si", 0.8333, 0.5, 0.1558], ["Si", 0.0, 0.8333, 0.1558], ["Si", 0.0, 0.3333, 0.1558], ["C", 1.0, 0.5, 0.1687], ["C", 0.1667, 0.8333, 0.1687], ["C", 0.0, 0.0, 0.1687], ["C", 0.1667, 0.3333, 0.1687], ["C", 0.3333, 0.6667, 0.1687], ["C", 0.3333, 0.1667, 0.1687], ["C", 0.5, 0.5, 0.1687], ["C", 0.6667, 0.8333, 0.1687], ["C", 0.5, 1.0, 0.1687], ["C", 0.6667, 0.3333, 0.1687], ["C", 0.8333, 0.6667, 0.1687], ["C", 0.8333, 0.1667, 0.1687], ["Si", 1.0, 0.5, 0.2077], ["Si", 0.1667, 0.8333, 0.2077], ["Si", 0.0, 0.0, 0.2077], ["Si", 0.1667, 0.3333, 0.2077], ["Si", 0.3333, 0.6667, 0.2077], ["Si", 0.3333, 0.1667, 0.2077], ["Si", 0.5, 0.5, 0.2077], ["Si", 0.6667, 0.8333, 0.2077], ["Si", 0.5, 1.0, 0.2077], ["Si", 0.6667, 0.3333, 0.2077], ["Si", 0.8333, 0.6667, 0.2077], ["Si", 0.8333, 0.1667, 0.2077], ["C", 0.1667, 0.6667, 0.2208], ["C", 0.3333, 0.0, 0.2208], ["C", 0.1667, 0.1667, 0.2208], ["C", 0.3333, 0.5, 0.2208], ["C", 0.5, 0.8333, 0.2208], ["C", 0.5, 0.3333, 0.2208], ["C", 0.6667, 0.6667, 0.2208], ["C", 0.8333, 0.0, 0.2208], ["C", 0.6667, 0.1667, 0.2208], ["C", 0.8333, 0.5, 0.2208], ["C", 0.0, 0.8333, 0.2208], ["C", 0.0, 0.3333, 0.2208], ["H", 0.1667, 0.6667, 0.2428], ["H", 0.3333, 0.0, 0.2428], ["H", 0.1667, 0.1667, 0.2428], ["H", 0.3333, 0.5, 0.2428], ["H", 0.5, 0.8333, 0.2428], ["H", 0.5, 0.3333, 0.2428], ["H", 0.6667, 0.6667, 0.2428], ["H", 0.8333, 0.0, 0.2428], ["H", 0.6667, 0.1667, 0.2428], ["H", 0.8333, 0.5, 0.2428], ["H", 0.0, 0.8333, 0.2428], ["H", 0.0, 0.3333, 0.2428], ["O", 0.8378, 0.6496, 0.5994], ["N", 0.1696, 0.8361, 0.961], ["O", 0.3254, 0.6633, 0.5996], ["La", 0.5649, 0.4947, 0.7642], ["La", 0.7889, 0.9169, 0.9415], ["O", 0.6029, 0.599, 0.8488], ["O", 0.8679, 0.5402, 0.8384], ["O", 0.4646, 0.6228, 0.6512], ["O", 0.3608, 0.6791, 0.9655], ["N", 0.0702, 0.39, 0.8847], ["N", 0.695, 0.6008, 0.9138], ["O", 0.3989, 0.0129, 0.916], ["O", 0.2067, 0.344, 0.9666], ["La", 0.0151, 0.8274, 0.7649], ["La", 0.0149, 0.6166, 0.6345], ["N", 0.0019, 0.4922, 0.9611], ["O", 0.1802, 0.6665, 0.7197], ["O", 0.1322, 0.3819, 0.7041], ["La", 0.9571, 0.9568, 0.6857], ["La", 0.6238, 0.2427, 0.6236], ["O", 0.1192, 0.9796, 0.7202], ["La", 0.597, 0.3778, 0.6954], ["La", 0.9545, 0.1835, 0.6303], ["O", 0.8021, 0.1659, 0.5976], ["O", 0.5243, 0.6757, 0.7771], ["La", 0.9269, 0.6358, 0.9384], ["N", 0.8283, 0.2787, 0.7944], ["O", 0.79, 0.9842, 0.66], ["La", 0.8105, 0.7348, 0.8769], ["La", 0.3201, 0.5991, 0.6912], ["La", 0.1853, 0.0718, 0.9307], ["Hf", 0.8506, 0.4914, 0.7996], ["La", 0.8893, 0.1357, 0.8791], ["La", 0.0072, 0.4551, 0.738], ["N", 0.7808, 0.0979, 0.7335], ["N", 0.9448, 0.9902, 0.7836], ["O", 0.9497, 0.9782, 0.9045], ["O", 0.6248, 0.3725, 0.7982], ["O", 0.8207, 0.2933, 0.6545], ["O", 0.6686, 0.9821, 0.7874], ["O", 0.7992, 0.6506, 0.7847], ["La", 0.3066, 0.9152, 0.7057], ["O", 0.7852, 0.6851, 0.9691], ["O", 0.1358, 0.1385, 0.6587], ["La", 0.5587, 0.1706, 0.7636], ["O", 0.982, 0.4768, 0.5987], ["O", 0.4052, 0.9198, 0.7531], ["La", 0.5694, 0.3532, 0.8453], ["O", 0.0875, 0.3014, 0.761], ["Hf", 0.3364, 0.8396, 0.9411], ["La", 0.2104, 0.0004, 0.6313], ["O", 0.1667, 0.3306, 0.6004], ["O", 0.6071, 0.4434, 0.6484], ["N", 0.3295, 0.2939, 0.8413], ["La", 0.2151, 0.2488, 0.7288], ["O", 0.2317, 0.7328, 0.6583], ["La", 0.346, 0.485, 0.8655], ["O", 0.5197, 0.5089, 0.598], ["O", 0.3641, 0.2501, 0.7654], ["La", 0.3114, 0.8055, 0.8006], ["O", 0.4964, 0.0103, 0.5982], ["O", 0.4507, 0.46, 0.7159], ["O", 0.0022, 0.7161, 0.8944], ["O", 0.6637, 0.3603, 0.965], ["O", 0.504, 0.9866, 0.9667], ["O", 0.9579, 0.7941, 0.656], ["La", 0.5761, 0.8563, 0.7445], ["O", 0.3433, 0.3811, 0.9122], ["O", 0.2894, 0.7031, 0.9096], ["O", 0.6553, 0.19, 0.8597], ["La", 0.7127, 0.702, 0.6314], ["N", 0.0104, 0.0087, 0.9632], ["La", 0.6867, 0.1031, 0.6871], ["La", 0.4538, 0.8337, 0.6319], ["O", 0.1579, 0.8184, 0.6002], ["O", 0.6572, 0.8305, 0.6001], ["La", 0.3633, 0.3954, 0.6315], ["La", 0.1614, 0.4585, 0.9308], ["La", 0.2061, 0.1503, 0.8042], ["O", 0.4965, 0.8544, 0.6986], ["O", 0.4831, 0.054, 0.8123], ["La", 0.4872, 0.9147, 0.8749], ["O", 0.0419, 0.609, 0.779], ["N", 0.7276, 0.9742, 0.8448], ["O", 0.0073, 0.0083, 0.6014], ["O", 0.8098, 0.1407, 0.9647], ["Hf", 0.6866, 0.1153, 0.8225], ["La", 0.7106, 0.8053, 0.8106], ["La", 0.5159, 0.4706, 0.9434], ["O", 0.1747, 0.9193, 0.7993], ["Hf", 0.8831, 0.1365, 0.7711], ["O", 0.4994, 0.1567, 0.7155], ["La", 0.0868, 0.6002, 0.8661], ["La", 0.6467, 0.1719, 0.9334], ["N", 0.3234, 0.7178, 0.8448], ["O", 0.3584, 0.1881, 0.9655], ["N", 0.6848, 0.0086, 0.9098], ["O", 0.3534, 0.1872, 0.6001], ["O", 0.7434, 0.4371, 0.735], ["N", 0.4768, 0.0845, 0.6553]]}, "definitions": "The barrier for holes is the channel's valence edge less the insulator's, and that for electrons is the insulator's conduction edge less the channel's. By our own rule, the glass's valence edge passes over one filled level for every 20 anions, which in oxides usually puts it 0.2 to 0.7 eV under the highest, and with nitrogen can put it further. Its conduction edge passes over up to as many empty levels that are spread over fewer than ten atoms.", "run_times": ["r²SCAN and HSE06 on the channel's crystal (8 atoms): 8 s on 16 vCPUs (Intel Xeon).", "melt, quench and vibrations of the glass with PET-MAD, 6 runs (94 atoms): 772 to 1,903 s each on 4 vCPUs (AMD EPYC, Intel Xeon).", "r²SCAN relaxation of the glass in the DFT code, 6 runs (94 atoms): 177 to 720 s each on 16 vCPUs (AMD EPYC, Intel Xeon).", "levels of the glass in the DFT code, once with HSE06 and twice with dielectric-dependent PBE0, 6 runs (94 atoms): 353 to 561 s each on 16 vCPUs (AMD EPYC, Intel Xeon).", "melt and quench of the insulator on the channel with PET-MAD, 10 runs (268 atoms): 958 to 1,598 s each on 16 vCPUs (AMD EPYC, Intel Xeon).", "r²SCAN relaxation of the stack in the DFT code, 10 runs (364 atoms): 292 to 1,184 s each on 16 vCPUs (AMD EPYC, Intel Xeon)."]}